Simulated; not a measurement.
{"formula": "Na2Si2Se5", "space_group": "Cmcm", "property": "refractive index and optical absorption", "method": {"name": "r²SCAN+rVV10 by independent particles, moved to HSE06's gap, without excitons, local fields, phonons or spin–orbit coupling", "program": "dft", "known_error": "In our tests on 54 crystals with direct gaps over 1.2 eV, it missed the refractive index measured below the gap by 3% on average, while Abbe numbers were about a quarter too high, and absorption near the edge was often only half the measured."}, "notes": ["The onsets share the error of HSE06's gap. In our tests on 150 semiconductors to which it gave 1 to 4 eV, HSE06 missed the measured gap by 0.3 eV on average, and was up to about 1 eV too narrow in ionic ones.", "Coordinates of k are in the reciprocal axes of the conventional cell.", "The remaining notes are on the crystal's structure and ground state.", "The gap in r²SCAN+rVV10 is typically 20 to 30% too narrow, by our tests."], "structure": {"cell": {"a": 13.348, "b": 13.064, "c": 10.853}, "sites": [["Na", "8e", 0.1506, 0, 0], ["Na", "8g", 0.1705, 0.2453, 0.25], ["Si", "8f", 0, 0.2529, 0.5816], ["Si", "8g", 0.1352, 0.5478, 0.25], ["Se", "4c", 0, 0.4422, 0.25], ["Se", "4c", 0, 0.8511, 0.25], ["Se", "8f", 0, 0.1548, 0.0842], ["Se", "8g", 0.2282, 0.9535, 0.25], ["Se", "16h", 0.1426, 0.3516, 0.5762]], "relaxed_in": "r²SCAN+rVV10", "starting_structure": "a calculated one from the Materials Project"}, "values": {"refractive_index_at_long_wavelengths": 2.25, "electronic_permittivity": 5.05, "refractive_index_at_589_nm": 2.36, "refractive_index_at_589_nm_by_polarisation": {"along a": 2.39, "along b": 2.34, "along c": 2.34}, "birefringence_at_long_wavelengths": 0.041, "birefringence_at_589_nm": 0.052, "abbe_number": 15, "onset_of_direct_absorption_at_1_per_μm_eV": 3.74, "onset_above_band_gap_eV": 0.24, "onset_of_direct_absorption_at_10_per_μm_eV": 4.17, "direct_absorption_at_589_nm_per_μm": 0, "efficiency_of_an_ideal_solar_cell_0.5_μm_thick_by_direct_absorption_percent": 0.5}, "ground_state": {"method": "r²SCAN+rVV10", "program": "dft", "energy_above_hull_meV_per_atom": 0, "magnetic_order": "none"}, "notes_on_the_results": {"notes": ["Every transition is moved up by 0.55 eV, which makes the least direct gap 3.55 eV, as in HSE06. The band gap in HSE06 is 3.49 eV, and without phonons nothing is absorbed between the two.", "The transition across r²SCAN+rVV10's least direct gap, at a point near k = (0, 0.87, 0), is weak: its Kane energy 2|p|²/m is 0.03 eV, as a mean over polarisations (0.00 along a, 0.00 along b and 0.08 along c). That is summed over the 2 transitions within about 0.03 eV of the lowest. The first transition at that point whose mean Kane energy is 1 eV or more lies 0.78 eV higher.", "Some polarisation reaches 1 per μm at 3.69 eV, and at 3.91 eV all of them do, a spread of 0.22 eV. By axis, it is first reached at 3.69 eV along a, 3.91 eV along b and 3.74 eV along c.", "Up to 11 eV, the mean ε₂, smoothed by 0.1 eV, has peaks of 8.7 at 5.8 eV and 7.2 at 8.1 eV."]}, "run_times": {"this_property": ["HSE06 single point with band energies (36 atoms, 8 k-points, bands at 5 k-points): 56 s on 32 vCPUs (AMD EPYC).", "r²SCAN+rVV10 single point with independent-particle optics (36 atoms, 3×3×3 k-mesh, 382 bands, k·p interpolation between the k-points): 71 s on 16 vCPUs (AMD EPYC).", "r²SCAN+rVV10 single point with independent-particle optics (36 atoms, 3×3×3 k-mesh, 1 k-point for the optics, 73 empty bands): 35 s on 16 vCPUs (AMD EPYC).", "Together these used 58 vCPU-minutes."]}}